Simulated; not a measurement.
{"formula": "NbV5W6", "space_group": "Immm", "property": "relaxed structure and formation energy", "method": {"name": "r²SCAN", "program": "our DFT code", "known_error": "On alloys and other crystals with few anions or none in our tests, it missed measured formation enthalpies by 0.05 eV per atom and volumes by 1.5% on average. Its competing phases and elements may have used any of our builds. Put on one zero, their energies agreed within 0.13 meV per atom in nine of ten, but about one magnetic run in fifty ended in another state."}, "notes": ["A learned potential took the relaxation's first steps, and DFT finished it. No distortion of lower symmetry was looked for, except any that an order of spins or orbitals brings, so the crystal may be unstable against one.", "The values with spin–orbit coupling rest on a further run, with no atom moved. All the others leave it out. In our tests on six compounds, our DFT code and VASP differed by 0.01 eV per atom on average in the coupling's effect on the formation energy.", "The hull is built from a list of measured and predicted phases of these elements, in the same method. Most of those were relaxed by a learned potential and then loosely by DFT, which in a few left the potential's cell as it was.", "In our tests the cohesive energies of 22 transition metals missed by 0.4 eV per atom on average, and a compound carries its elements' errors in proportion.", "The states at the Fermi level are averaged over about 0.1 eV.", "A label such as V1 counts that element's sites, in the structure's order.", "The formation energy is relative to bcc Nb, bcc V and bcc W.", "Our list of phases has no other structure of this formula, so none was compared."], "values": {"formation_energy_eV_per_atom": -0.05, "energy_above_hull_meV_per_atom": 43, "cohesive_energy_eV_per_atom": 6.52, "band_gap_eV": 0.0, "states_at_fermi_level_per_eV_per_atom": 0.79, "unenhanced_sommerfeld_coefficient_mJ_per_K2_per_mol_of_atoms": 1.87, "density_g_per_cm3": 13.54, "volume_Å3_per_atom": 14.83, "magnetic_order": "none", "formation_energy_with_spin_orbit_eV_per_atom": -0.037, "band_gap_with_spin_orbit_eV": 0.0, "states_at_fermi_level_with_spin_orbit_per_eV_per_atom": 0.81, "dimensions_of_bonding": 3, "is_polar": false, "nearest_neighbours_Å": {"V–W": 2.62, "Nb–W": 2.71}, "neighbours": {"Nb": "8 W (4 at 2.71 and 4 at 2.72 Å) and 6 V (2 at 3.10 and 4 at 3.11 Å)", "V1": "8 W (4 at 2.66 and 4 at 2.69 Å), 4 V at 3.10 Å and 2 Nb at 3.10 Å", "V2": "8 W (4 at 2.66 and 4 at 2.67 Å) and 6 V (2 at 3.07 and 4 at 3.10 Å)", "V3": "8 W (2 at 2.62, 4 at 2.69 and 2 at 2.72 Å), 4 V (2 at 3.07 and 2 at 3.10 Å) and 2 Nb at 3.11 Å", "W1": "6 V (4 at 2.66 and 2 at 2.72 Å), 2 Nb at 2.71 Å and 6 W (1 at 3.02, 4 at 3.12 and 1 at 3.18 Å)", "W2": "7 V at 2.62 to 2.69 Å, 1 Nb at 2.72 Å and 6 W at 3.05 to 3.14 Å"}, "lowest_mixture_of_other_formulas": [{"formula": "VW2", "space_group": "I4/mmm", "share_of_atoms": 0.375, "formation_energy_eV_per_atom": -0.096, "structure_is_from": "OQMD"}, {"formula": "V4W5", "space_group": "C2/m", "share_of_atoms": 0.375, "formation_energy_eV_per_atom": -0.09, "structure_is_from": "OQMD"}, {"formula": "Nb2V3W", "space_group": "R-3m", "share_of_atoms": 0.25, "formation_energy_eV_per_atom": -0.089, "structure_is_from": "Alexandria"}], "energy_above_that_mixture_meV_per_atom": 43}, "structure": {"cell": {"a": 4.381, "b": 6.196, "c": 13.108}, "sites": [["Nb", "2a", 0, 0, 0], ["V", "2d", 0.5, 0, 0.5], ["V", "4i", 0, 0, 0.333], ["V", "4j", 0.5, 0, 0.1685], ["W", "4h", 0, 0.2437, 0.5], ["W", "8l", 0, 0.2532, 0.1692]], "relaxed_in": "r²SCAN", "before_relaxation": {"source": "a calculated one from the Alexandria database", "space_group": "Immm", "cell": {"a": 4.398, "b": 6.241, "c": 13.202}, "sites": [["Nb", "2a", 0, 0, 0], ["V", "2d", 0.5, 0, 0.5], ["V", "4i", 0, 0, 0.3329], ["V", "4j", 0.5, 0, 0.1683], ["W", "4h", 0, 0.2433, 0.5], ["W", "8l", 0, 0.2533, 0.1694]]}}, "notes_on_the_results": {"notes": ["No lower state came from starting with parallel or opposed spins."]}, "run_times": {"relaxation_and_ground_state": ["The learned potential PET-OMat, first guess at the structure, which DFT may not use (12 atoms): 6 s on 4 vCPUs (Intel Xeon).", "Our DFT code, r²SCAN single point, 18 runs (12 atoms): from 12 s (200 k-points, light settings) to 32 s (200 k-points, spin-polarised, light settings) on 4 vCPUs (AMD EPYC), summing to 6.9 min.", "Our DFT code, r²SCAN single point, 2 runs (spin-polarised, light settings): 13 s (12 atoms, 200 k-points) and 21 s (24 atoms, 100 k-points) on 16 vCPUs (AMD EPYC).", "Our DFT code, r²SCAN relaxation, 2 runs (12 atoms): 9 s (480 k-points, 4 steps) and 12 s (192 k-points, 5 steps) on 16 vCPUs (AMD EPYC).", "Our DFT code, r²SCAN single point with band energies (12 atoms, 243 k-points, bands at 220 k-points): 14 s on 16 vCPUs (AMD EPYC).", "Our DFT code, r²SCAN single point with density of states (12 atoms, 135 k-points, 1,080-point k-mesh for the density of states): 11 s on 16 vCPUs (AMD EPYC).", "Our DFT code, r²SCAN+SOC single point with density of states (12 atoms, 135 k-points, 1,080-point k-mesh for the density of states): 33 s on 16 vCPUs (AMD EPYC).", "Together these used 58 vCPU-minutes."]}}